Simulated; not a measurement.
{"series": "Loss of a proton from Ba(II) with 1 × catecholate, at a net charge of q", "what_changes": "the net charge q, by protons", "about": "These values are gathered from the members' own records, and the series may have further members that aren't given here. A pair of members is compared in the methods that have both. The methods disagree on it if two put it in opposite orders, each by more than any stated margin, and it's otherwise too close to tell if one is within that margin. Signs are counted likewise. A percentage is null where the mean size is within the margin. Agreement between methods doesn't show that they're right.", "quantities": [{"quantity": "pKa, with 12 outer waters", "methods_and_checks": ["Single points in def2-TZVPD and SMD water, with any CCSD(T) in a local approximation (DLPNO) and near its basis limit, on B3LYP-D4's structures and vibrations of the lowest forms that a learned potential proposed, at 25 °C. Any CCSD(T) has ωB97M-V's outer waters. All methods share their arrangements, which scatter by about 6 kJ/mol a solute, so small differences between members may be chance. Against 183 pKa values of complexes and oxoacids that were measured, or follow from measured constants, ωB97M-V's values with 12 outer waters were 1.6 powers of ten off on average (26% of their mean size), with a mean error of −0.3. The other methods' average misses were: PBE0-D3(BJ) 2.2, r²SCAN-D4 2.6, CCSD(T) 2.1 (on 81). Between like-charged cases that differ only in the ion or the ligand, the 1548 changes were off by 55% of their measured mean size, and 90% of the 1221 of a power of ten or more had the right sign. Within one oxidation state, the 563 changes were off by 80% of their measured mean size, and 85% of the 362 of a power of ten or more had the right sign. The check of ωB97M-V, whose marks were 2 powers of ten, 50% and 85%, was missed. "], "members": [{"member": "q = +1", "note": "[Ba(C₆H₅O₂)(H₂O)₈]⁺ ⇌ [Ba(C₆H₄O₂)(H₂O)₆] + 2 H₂O + H⁺.", "ωB97M-V": 12.3, "PBE0-D3(BJ)": 9.3, "r²SCAN-D4": 9.9}, {"member": "q = 0", "note": "[Ba(C₆H₄O₂)(H₂O)₆] + H₂O ⇌ [Ba(C₆H₄O₂)(OH)(H₂O)₆]⁻ + H⁺.", "ωB97M-V": 14.8, "PBE0-D3(BJ)": 12.4, "r²SCAN-D4": 10.8}], "agreement": {"margin": 0.5, "all methods": {"on_each_member's_sign": {"agree": 2, "disagree": 0}, "on_each_pair's_order": {"agree": 1, "disagree": 0}}, "PBE0-D3(BJ) against ωB97M-V": {"on_each_member's_sign": {"agree": 2, "disagree": 0}, "on_each_pair's_order": {"agree": 1, "disagree": 0}, "mean_difference": -2.7, "mean_absolute_difference_as_percent_of_the_mean_size": 19.9, "mean_absolute_difference_in_changes_between_members_as_percent_of_their_mean_size": 24.0}, "r²SCAN-D4 against ωB97M-V": {"on_each_member's_sign": {"agree": 2, "disagree": 0}, "on_each_pair's_order": {"agree": 1, "disagree": 0}, "mean_difference": -3.2, "mean_absolute_difference_as_percent_of_the_mean_size": 23.6, "mean_absolute_difference_in_changes_between_members_as_percent_of_their_mean_size": 64.0}}}, {"quantity": "pKa, with no outer waters", "methods_and_checks": ["Single points in def2-TZVPD and SMD water, with any CCSD(T) in a local approximation (DLPNO) and near its basis limit, on B3LYP-D4's structures and vibrations of the lowest forms that a learned potential proposed, at 25 °C. Each species' form was chosen by ωB97M-V, allowing for outer waters, and so needn't be its lowest without them, or in another method. Against 184 pKa values of complexes and oxoacids that were measured, or follow from measured constants, ωB97M-V's values with no outer waters were 3.7 powers of ten off on average (61% of their mean size), with a mean error of −1.6. The other methods' average misses were: PBE0-D3(BJ) 3.7, r²SCAN-D4 3.6, LC-ωPBE-D3(BJ) 3.8, CCSD(T) 4.3 (on 98). Between like-charged cases that differ only in the ion or the ligand, the 1583 changes were off by 91% of their measured mean size, and 87% of the 1256 of a power of ten or more had the right sign. Within one oxidation state, the 564 changes were off by 118% of their measured mean size, and 85% of the 363 of a power of ten or more had the right sign. The check of ωB97M-V, whose marks were 2 powers of ten, 50% and 85%, was missed. "], "members": [{"member": "q = +1", "note": "[Ba(C₆H₅O₂)(H₂O)₈]⁺ ⇌ [Ba(C₆H₄O₂)(H₂O)₆] + 2 H₂O + H⁺.", "ωB97M-V": 10.3, "PBE0-D3(BJ)": 11.7, "r²SCAN-D4": 10.8, "LC-ωPBE-D3(BJ)": 11.7}, {"member": "q = 0", "note": "[Ba(C₆H₄O₂)(H₂O)₆] + H₂O ⇌ [Ba(C₆H₄O₂)(OH)(H₂O)₆]⁻ + H⁺.", "ωB97M-V": 16.4, "PBE0-D3(BJ)": 18.3, "r²SCAN-D4": 16.4, "LC-ωPBE-D3(BJ)": 19.4}], "agreement": {"margin": 0.5, "all methods": {"on_each_member's_sign": {"agree": 2, "disagree": 0}, "on_each_pair's_order": {"agree": 1, "disagree": 0}}, "PBE0-D3(BJ) against ωB97M-V": {"on_each_member's_sign": {"agree": 2, "disagree": 0}, "on_each_pair's_order": {"agree": 1, "disagree": 0}, "mean_difference": 1.65, "mean_absolute_difference_as_percent_of_the_mean_size": 12.4, "mean_absolute_difference_in_changes_between_members_as_percent_of_their_mean_size": 8.2}, "r²SCAN-D4 against ωB97M-V": {"on_each_member's_sign": {"agree": 2, "disagree": 0}, "on_each_pair's_order": {"agree": 1, "disagree": 0}, "mean_difference": 0.25, "mean_absolute_difference_as_percent_of_the_mean_size": 1.9, "mean_absolute_difference_in_changes_between_members_as_percent_of_their_mean_size": 8.2}, "LC-ωPBE-D3(BJ) against ωB97M-V": {"on_each_member's_sign": {"agree": 2, "disagree": 0}, "on_each_pair's_order": {"agree": 1, "disagree": 0}, "mean_difference": 2.2, "mean_absolute_difference_as_percent_of_the_mean_size": 16.5, "mean_absolute_difference_in_changes_between_members_as_percent_of_their_mean_size": 26.2}}}]}